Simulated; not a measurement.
{"property": "adsorption energy", "adsorbate": "HBr", "adsorbate_name": "hydrogen bromide", "adsorbate_formula": "HBr", "surface": "a free monolayer of WS₂", "series": ["Adsorption of the hydrogen halides on a free monolayer of WS₂, changing the halogen", "Adsorption of HBr on layered materials, changing the material"], "definition": "The energy of the slab with one adsorbate, less those of the relaxed clean slab and the free adsorbate, so that a negative one means binding. It has no zero-point, thermal or spin–orbit term.", "method": "Plane-wave PAW DFT, with a dipole correction and Gaussian smearing of 0.01 eV, extrapolated to none. r²SCAN+rVV10 relaxed the slabs at a cutoff of 570 eV with a shifted 2×2 mesh. rev-vdW-DF2, RPBE-D3, HSE06-D3 and ωB97M-V are self-consistent single points on those structures, at 510 eV (570 for ωB97M-V). D3 is the dftd3 library's, with zero damping for RPBE and Becke–Johnson damping for HSE06. The free adsorbate is in a box, at Γ. The DFT code's cutoffs are the middle of a smooth edge, and its single points have its search for lower electronic states. The slab's runs have no spin, and that with the adsorbate was tested for a magnetic state.", "slab": "The sheet has the bulk crystal's lattice, and one atom is held so that it can't drift. Its cell has 32 S and 16 W, and one adsorbate on one side, which is 0.72 per nm².", "search": "The learned potential PET-MAD with D3 proposed poses from 80 starts and 24 further moves. DFT took a few steps in 10 trials, and went on to relax 4. The search was for the whole molecule, and didn't look for its reactions, whose products may lie much lower. Starts were put in contact, so a barrier may lie between the gas and a structure here.", "known_errors": "Against 9 measured energies of hydrocarbons, N₂ and CO on graphite or graphene, r²SCAN+rVV10 passed our check. It missed them by 0.01 eV on average (3% of their mean), and changes between like cases by 0.02 eV (7%). The other methods' errors in the energies were 6% in rev-vdW-DF2 and 6% in RPBE-D3. None of those adsorbates had Br, so this case counts as unchecked. In 76 adsorptions of molecules on silicon and, less often, its oxide and nitride, mostly weak ones, the mean differences from our values corrected to CCSD(T) were 8% (0.05 eV) for r²SCAN+rVV10, 10% for rev-vdW-DF2, 12% for ωB97M-V, 15% for RPBE-D3 and 17% for HSE06-D3. In 70 random cases, two searches that were at least as thorough as this one differed by over 0.05 eV in five (by up to 1.2 eV, or about 50%), and in a sixth only one of them found a minimum with the molecule whole. So a lower structure is missed in a few per cent or more. In 25 cases, 1.3 to 2 times the area moved the energy by 0.02 eV on average (1%), and 0.19 at most. In 27 cases on nine crystalline faces, a slab half as thick again moved it by 0.01 eV on average (1%) and 0.08 at most, but on rutile TiO₂(110) the thickness moved it by up to 0.3 eV (12%).", "adsorption_energy_eV": {"r²SCAN+rVV10": -0.17, "rev-vdW-DF2": -0.17, "RPBE-D3": -0.22, "HSE06-D3": -0.28, "ωB97M-V": -0.18}, "agreement": "The 5 functionals agree on the sign. They span 0.11 eV, or 65% of r²SCAN+rVV10's value.", "in_r²SCAN+rVV10": {"geometry": {"about": "A bond here is a distance within 0.4 Å of the sum of two covalent radii, or 0.3 Å with H.", "binding": "No atom of it is within bonding distance of the surface. It donates 1 hydrogen bond.", "hydrogen_bonds_ang": [{"adsorbate Br–H···S": 2.48}], "height_of_its_lowest_Br_over_the_outermost_S_ang": 3.47, "its_most_changed_bonds_free_and_adsorbed_ang": {"Br–H": [[1.418, 1.428]]}, "largest_move_in_the_slab_but_for_H_ang": {"S": 0.01}, "shortest_distance_to_its_periodic_images_ang": 12.03}, "parts_of_the_energy_eV": {"straining_the_slab": 0.0, "straining_the_adsorbate": 0.0, "joining_the_two_in_those_shapes": -0.17}, "rVV10's_term_within_the_whole_eV": -0.11, "bader_charges_e": {"net_on_the_adsorbate's_atoms": -0.02, "at_its_closest_bonds_before_and_after": {"adsorbate H": [0.13, 0.15], "surface S (which had bonds to 3 W)": [-0.73, -0.76]}}, "dipole_of_the_free_adsorbate_debye": 0.83, "shift_of_the_vacuum_level_on_adsorption_eV": 0.22, "vibrations": {"about": "Harmonic and unscaled. The slab is fixed. Modes against the surface are rough, and those under 100 cm⁻¹ aren't listed.", "free_per_cm": [2640], "adsorbed_per_cm": [2499, 219, 194], "change_of_zero_point_energy_on_adsorption_eV": 0.02}, "other_relaxed_structures": [{"binding": "No atom of it is within bonding distance of the surface, and it has no ordinary hydrogen bond.", "energy_from_the_same_zero_eV": -0.15}], "structure": {"about": "In Å, from the slab's nearest atom, with z along the outward normal.", "cell_ang": [[12.682, 0.0, 0.0], [-6.341, 10.983, 0.0], [0.0, 0.0, 20.0]], "adsorbate": ["Br 1.48 0.87 3.48", "H 0.77 0.45 2.31"], "nearest_atoms_of_the_slab": ["S 0.00 0.00 0.00", "S 1.59 2.75 0.01", "S 3.17 0.00 0.01", "W 1.59 0.92 -1.56", "S -1.58 2.75 0.01", "S 1.59 -2.75 0.01", "W -1.59 0.92 -1.56", "W 0.00 -1.83 -1.56", "S -3.17 0.00 0.01", "S -1.58 -2.75 0.01"]}}, "orbital_levels_from_the_vacuum_eV": {"about": "A thin slab's edges differ from a thick crystal's, and may be those of either face. An empty level within 1.2 eV of the vacuum is left out.", "r²SCAN+rVV10": {"clean_slab_over_the_whole_zone": {"highest_filled": -5.95, "lowest_empty": -3.98}, "free_adsorbate": {"highest_filled": -7.74}, "clean_slab_on_the_mesh": {"highest_filled": -6.01, "lowest_empty": -3.9}, "with_the_adsorbate_on_the_mesh": {"highest_filled": -6.22, "lowest_empty": -4.12, "shares_of_those_on_the_adsorbate": [0.01, 0.0]}}, "HSE06": {"clean_slab_over_the_whole_zone": {"highest_filled": -6.12, "lowest_empty": -3.79}, "free_adsorbate": {"highest_filled": -8.37}, "clean_slab_on_the_mesh": {"highest_filled": -6.19, "lowest_empty": -3.69}, "with_the_adsorbate_on_the_mesh": {"highest_filled": -6.42, "lowest_empty": -3.92, "shares_of_those_on_the_adsorbate": [0.0, 0.0]}}}, "runs_below": "They are those on the slab with its adsorbate, and any that ran out of memory. The references' had like inputs, and are left out with their warnings. The first steps were stopped after six on purpose, which the DFT code can call a failure.", "run_times": ["search for poses with the learned potential PET-MAD-S 1.6.0 and D3 (50 atoms): 170 s on 16 vCPUs (Intel Xeon).", "r²SCAN+rVV10 first steps from several poses in the DFT code, 3 runs (50 atoms): 128 to 273 s each on 8 vCPUs (AMD EPYC).", "r²SCAN+rVV10 forces at displaced structures, for vibrations, in the DFT code (50 atoms): 252 s on 8 vCPUs (AMD EPYC).", "r²SCAN+rVV10 single point, 3 runs (50 atoms): 142 to 206 s each on 8 vCPUs (AMD EPYC).", "rev-vdW-DF2 and RPBE single points (50 atoms): 37 s on 8 vCPUs (AMD EPYC).", "HSE06 single point (50 atoms): 14 s on one H200.", "ωB97M-V single point (50 atoms): 32 s on one H200."]}